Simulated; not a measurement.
{"formula": "Ni21Ge2B6", "space_group": "Fm-3m", "property": "orbital make-up of the electronic states", "method": {"name": "r²SCAN, with Löwdin's projections of the states", "program": "our DFT code", "known_error": "In our tests on 61 crystals, our DFT code and VASP agreed within 0.05 eV on a centre and 1 point on a share nine times in ten, but another choice of orbitals often changes a share by 10 to 60% of itself, and typically moves a centre by 0.1 eV, or by 0.3 for an early metal's d and 0.7 for a metal's p."}, "notes": ["Our DFT code projects the states on free atoms' orbitals, made orthogonal by Löwdin's method, and our own script averages over energy, so counts and shares are approximate.", "A shell's centre is the mean energy of the middle 80% of its filled states, over all its element's atoms, and its marks are the means around their 10% and 90% points. Its count includes its share of the bonds, so a formally empty shell has one too.", "Energies are from the Fermi level, and states are counted down to −12 eV, or −17 for Ge 4s, Ge 4p and B 2p. A shell may have gaps between its marks, so its centre is a mean and needn't be a level. Weight in a distant band can pull a mark far out, and the centre too.", "Densities of states are of both spins, and are converged to about 5%, except beside narrow peaks and in dips. Those at the Fermi level are averaged over about 0.1 eV, so beside a steep edge they take in its tail.", "The rest of the states lies in shells that aren't named, such as most elements' outer s, or in no orbital, as between the atoms. Most metals' empty p shells aren't projected on, so their neighbours' counts and shares take in part of that weight.", "The remaining notes are on the crystal's structure and ground state.", "r²SCAN can give a metal moments that are too large, or that the real one lacks, and can choose the wrong order."], "structure": {"cell": {"a": 10.373}, "sites": [["Ni", "4a", 0, 0, 0], ["Ni", "32f", 0.3809, 0.3809, 0.3809], ["Ni", "48h", 0, 0.1683, 0.1683], ["Ge", "8c", 0.25, 0.25, 0.25], ["B", "24e", 0.2736, 0, 0]], "relaxed_in": "r²SCAN", "starting_structure": "a calculated one from the Materials Project"}, "values": {"filled_shells": {"Ni 3d": {"electrons_per_atom": 8.8, "centre_eV": -2.26, "lower_mark_eV": -4.5, "upper_mark_eV": -0.6}, "Ge 4s": {"electrons_per_atom": 1.5, "centre_eV": -9.79, "lower_mark_eV": -11.5, "upper_mark_eV": -4.7}, "Ge 4p": {"electrons_per_atom": 3.1, "centre_eV": -4.68, "lower_mark_eV": -7.0, "upper_mark_eV": -1.8}, "B 2p": {"electrons_per_atom": 2.8, "centre_eV": -4.9, "lower_mark_eV": -6.9, "upper_mark_eV": -2.4}}, "states_at_the_fermi_level_per_eV_per_atom": 0.56, "mean_states_per_eV_per_atom_in_ranges_from_the_fermi_level": {"−1.5 to 0 eV": 1.48, "−0.3 to 0 eV": 0.67, "0 to 0.3 eV": 0.55, "0 to 1.5 eV": 0.4}, "shares_at_the_fermi_level_percent": {"Ni 3d": 83, "B 2p": 6, "Ge 4p": 3, "Ge 4s": 1, "the rest": 7}, "states_at_the_fermi_level_per_eV_per_atom_of_its_element": {"Ni 3d": 0.64, "Ge 4s": 0.088, "Ge 4p": 0.24, "B 2p": 0.17}}, "ground_state": {"method": "r²SCAN", "program": "our DFT code", "energy_above_hull_meV_per_atom": 0, "magnetic_order": "ferromagnetic"}, "notes_on_the_results": {"notes": ["Within 1.5 eV of the Fermi level the density of states, per eV and atom and averaged over about 0.1 eV, is highest (2.33) at −1.25 eV. Within 1.5 eV of the Fermi level it is lowest (0.16) at +1.45 eV."]}, "run_times": {"this_property": ["Our DFT code, r²SCAN single point with density of states (29 atoms, 6×6×6 k-mesh, 11×11×11 k-mesh for the density of states, spin-polarised): 2.0 min on 16 vCPUs (Intel Xeon)."]}}